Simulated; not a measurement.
{"formula": "CaAs2O6", "space_group": "P-31m", "property": "point defect", "of": {"defect": "O vacancy"}, "method": {"name": "r²SCAN supercell at one k-point, searched from several starting structures in PBEsol, corrected for its size, and set against HSE06's band edges", "program": "VASP 6.6.1, with our DFT code for the band edges and the permittivity, and pydefect 0.10.1 for the correction", "known_error": "Seven anion vacancies' levels were 0.6 eV from measured ones on average; formation energies were 0.5 eV off for Schottky and Frenkel pairs, nearly all in halides, and a like calculation of neutral oxygen vacancies was 0.8 eV off."}, "notes": ["Charges from +2 to −2 were calculated, in a supercell of 72 atoms whose images lie 9.7 Å apart. There, at one mean-value k-point, away from Γ, VASP relaxed eleven defect structures with PBEsol, and then, with r²SCAN, the best at each charge that the defect held. A relaxation stops, often at its first step in the second functional, once it is predicted to gain under 4 meV more in the first or 8 meV in the second, and that gain is counted. One that runs out of steps may have up to 50 meV left. The size correction (after Kumagai and Oba) uses a static permittivity of 7.0 to 11.1 by axis.", "The remaining notes are on the crystal's structure and ground state.", "The gap in r²SCAN is typically 20 to 30% too narrow, by our tests."], "caution": "Some of these results are doubtful; see the notes after them.", "structure": {"cell": {"a": 4.841, "c": 5.098}, "sites": [["Ca", "1a", 0, 0, 0], ["As", "2d", "1/3", "2/3", 0.5], ["O", "6k", 0.3769, 0, 0.2981]], "relaxed_in": "r²SCAN", "starting_structure": "a calculated one from the Materials Project"}, "values": {"host_band_gap_eV": 5.71, "stable_charges": [2, 0, -1, -2], "further_charges_may_be_stable": true, "transition_levels": [{"charges": "+2/0", "above_valence_band_eV": 2.94, "below_conduction_band_eV": 2.77}, {"charges": "0/-1", "above_valence_band_eV": 4.53, "below_conduction_band_eV": 1.18}, {"charges": "-1/-2", "above_valence_band_eV": 4.96, "below_conduction_band_eV": 0.75}], "formation_energy_with_fermi_level_at_valence_band_top_eV": {"+2": -3.44, "+1": -0.44, "0": 2.44, "-1": 6.98, "-2": 11.93}, "formation_energy_with_fermi_level_in_mid_gap_eV": 2.27, "growth_for_these_energies": {"favours_the_defect": "most", "chemical_potentials_from_elements_at_0_K_eV": {"O": -1.73}, "in_equilibrium_with": ["solid Ca₂As₂O₇ (structure by analogy)", "solid As₂O₃ from the Materials Project"]}, "opposite_growth": {"chemical_potentials_from_elements_at_0_K_eV": {"O": -1.1}, "in_equilibrium_with": ["O₂ gas at 1000 K and 1 bar"], "adds_to_formation_energy_eV": 0.62}, "unpaired_electrons": {"+2": 0, "0": 0, "-1": 1, "-2": 0}, "capture_of_a_carrier": {"charge_before": 0, "captures": "hole", "zero_phonon_line_eV": 2.89, "relaxation_energy_eV": 1.51, "mean_phonon_energy_meV": 53, "huang_rhys_factor": 28.7, "classical_barrier_to_nonradiative_capture_eV": 0.31, "emission_peak_if_radiative_eV": 1.37, "emission_width_at_300_K_eV": 0.76}}, "ground_state": {"method": "r²SCAN", "program": "our DFT code", "energy_above_hull_meV_per_atom": 0, "magnetic_order": "none"}, "notes_on_the_results": {"notes": ["Aligned by the mean electrostatic potential, HSE06's valence-band top lies 0.85 eV below r²SCAN's, and its conduction-band bottom 0.41 eV above r²SCAN's, whose gap is 4.45 eV with the supercell's settings. Unless it is said below, a deep level stays put while those edges move, so its depth changes by that edge's shift.", "The level (+2/0) takes more than one electron at once, but there the charge +1 lies 0.05 eV higher, so near that a negative U isn't shown.", "At a charge of +2, its 2 nearest As (at first 1.84 Å away) move about 0.3 Å outwards. At a charge of 0, its 2 nearest As (at first 1.84 Å away) move about 0.05 Å inwards. At a charge of −1, with one unpaired electron and 69% of the atoms' spin on two As and three O, its 2 nearest As (at first 1.84 Å away) move about 0.05 Å inwards. At a charge of −2, its 2 nearest As (at first 1.84 Å away) move about 0.05 Å inwards.", "At a charge of 0 the defect can capture a hole from the valence-band top, which frees 2.89 eV. The atoms then move, by 3.0 amu^½ Å in mass-weighted distance, and give 1.51 eV to phonons, so the emission peaks at 1.37 eV. Of that relaxation, 0.39 eV is the correction for the cell's size, mostly for the ions' polarisation beyond it. The motion and its forces are only those within the cell. By the forces that set off that motion, the phonons' mean energy is 53 meV, and so the Huang–Rhys factor is 29. That makes the band 0.66 eV wide at half its height in the cold, and 0.76 eV at 300 K. The two states' parabolas cross 0.31 eV up, which is the classical barrier to capture without light. Any error in HSE06's gap passes into these energies. This capture is at the level (+1/0), 2.89 eV above the valence-band top and 2.82 eV below the conduction-band bottom. That isn't among the levels above, since the state at a charge of +1 misses being stable by 0.05 eV where it comes nearest. In that state, with one unpaired electron and 61% of the atoms' spin on two O and one As, its 2 nearest As (at first 1.84 Å away) move about 0.1 Å outwards. Stiff modes rule the phonons' mean energy, so the Huang–Rhys factor is a lower bound. The hole is taken from its band's edge, though by this method it first traps itself in this crystal, by 0.88 eV, which would lower the zero-phonon line by as much. In our tests in GaN, this method's emission peaks were 0.15 to 0.9 eV too low.", "O₂ is taken as no richer than at 1000 K and 1 bar, and all else is at 0 K. With the Fermi level less than 1.72 eV above the valence-band top its energy is below zero, so it would form until it had pushed the Fermi level back.", "HSE06 often makes so wide a gap too narrow, by a few tenths of an eV or, in the widest, by over 2 eV, so levels may lie further from one edge or both than is given, and one just inside the true gap may be missed. The edges' error also passes into the formation energies of charged states, and of those with a shallow or localised carrier."]}, "run_times": {"this_property": ["Our DFT code, r²SCAN single point (9 atoms, 5×5×5 k-mesh): 6 s on 4 vCPUs (AMD EPYC).", "Our DFT code, HSE06 single point with band energies (9 atoms, 4×4×4 k-mesh, bands at 4 k-points): 21 s on 16 vCPUs (AMD EPYC).", "Our DFT code, r²SCAN single point with band energies (9 atoms, 6×6×6 k-mesh, bands at 4 k-points): 7 s on 4 vCPUs (AMD EPYC).", "Our DFT code, r²SCAN DFPT Γ-point phonons, permittivity and Born charges with their ground state (9 atoms, 5×5×5 k-mesh, further k-points of its own for the field's response): 11 s on 16 vCPUs (AMD EPYC).", "pydefect, finite-size charge corrections, 15 runs: 2 to 3 s each on 4 vCPUs, summing to 36 s.", "Its runs, timed or not, include those on the perfect crystal, and any on an element, but not those behind its hull of competing phases."]}}